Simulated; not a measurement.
{"formula": "Fe4Co3", "space_group": "Cm", "property": "magnetocrystalline anisotropy and orbital moments", "method": {"name": "r²SCAN with spin–orbit coupling, in the projected form, by second variation, summed by tetrahedra, without the spins' canting", "program": "dft", "known_error": "On 20 ferromagnetic metals in our tests, given their measured structures and orders, it had the measured easy direction for 16 and the anisotropy constant within a factor of two for 10, but another order can reverse its sign. r²SCAN has no unique form for spins that can tilt. On 60 random magnets with small cells, in the DFT code but with smearing, older PAW data and coarser k-meshes, the spin–orbit part in its multicollinear form, which we trust less, differed from the projected form's by a median of 21%, and had the other sign for 6."}, "notes": ["The anisotropy field is 2K/M, the magnetic hardness is √(K/μ₀M²), and the bound on the energy product is for a coercivity as large as that field.", "The anisotropy is for 0 K, and includes the dipolar energy. We haven't tested the orbital moments against measurements.", "An element's sites are numbered as they come in the structure.", "The remaining notes are on the crystal's structure and ground state.", "r²SCAN puts the magnetic metals Cr, Fe and Co too low in energy beside many of their compounds, so one that has been made can seem unstable, most of all where that element is among its competing phases.", "r²SCAN can give a metal moments that are too large, or that the real one lacks, and can choose the wrong order."], "caution": "The crystal's structure or ground state is in some doubt; see the notes after the results.", "values": {"anisotropy_constant_MJ_per_m3": 0.25, "anisotropy_energy_meV_per_magnetic_atom": 0.018, "easy_axis": "b", "hard_axis": "[−0.71 0 1]", "direction_is_clear_of_the_k_point_error": true, "anisotropy_field_T": 0.26, "magnetic_hardness_parameter": 0.23, "bound_on_the_energy_product_kJ_per_m3": 445, "spin_magnetisation_T": 2.44, "orbital_moments_μB": {"spins along b": {"Fe1": 0.054, "Fe2": 0.054, "Fe3": 0.052, "Fe4": 0.054, "Co1": 0.072, "Co2": 0.072, "Co3": 0.074}, "spins along [0.71 0 1]": {"Fe1": 0.052, "Fe2": 0.053, "Fe3": 0.051, "Fe4": 0.055, "Co1": 0.071, "Co2": 0.07, "Co3": 0.073}}}, "structure": {"cell": {"a": 8.963, "b": 2.829, "c": 6.366, "beta": 97.89}, "sites": [["Fe", "2a", 0, 0, 0], ["Fe", "2a", 0.1419, 0, 0.4304], ["Fe", "2a", 0.2821, 0, 0.8491], ["Fe", "2a", 0.7172, 0, 0.1427], ["Co", "2a", 0.4287, 0, 0.2853], ["Co", "2a", 0.5685, 0, 0.7131], ["Co", "2a", 0.8561, 0, 0.5686]], "relaxed_in": "r²SCAN", "starting_structure": "a calculated one from the Alexandria database"}, "ground_state": {"method": "r²SCAN", "program": "dft", "energy_above_hull_meV_per_atom": 61, "magnetic_order": "ferromagnetic"}, "notes_on_the_results": {"notes": ["Spin–orbit coupling is added to the collinear state by second variation. In r²SCAN the spin moments within atomic spheres are Fe1 2.91, Fe2 2.97, Fe3 2.90, Fe4 2.83, Co1 1.99, Co2 1.99, Co3 2.02 μB. The magnetic atoms are taken to be those of Fe1, Fe2, Fe3, Fe4, Co1, Co2 and Co3.", "The easiest direction is b. Spins along [0.71 0 1] cost 0.0177 meV per magnetic atom more, and along [−0.71 0 1], the hardest, 0.0204. The barrier between the first two is K = 0.249 MJ/m³, to within about 0.037 from the k-points and how they are summed.", "In meV per magnetic atom, the energy along [0.71 0 1] less that along b is made of +0.0166 from spin–orbit coupling in second variation with smearing, +0.0003 from removing the smearing and +0.0008 from the dipolar fields between the atoms (without a sample's shape). Half the change in each element's spin–orbit energy is Fe +0.0115, Co +0.0051. That splits what two elements cause together equally between them, and would add up to the first part if second order were exact.", "Orbital moments are means over a site's atoms, projected on orthogonalised (Löwdin) atomic orbitals, in second variation, and positive where parallel to the atom's spin.", "The dipolar part is summed over the spin density of the run without spin–orbit coupling. It leaves out each atom's field on itself, taking an atom to be all the points that lie nearest to it.", "In its projected form, r²SCAN sees the spin density only along the direction that is being tested, so a tilt of the spins away from that direction has no exchange field. Symmetry lets the spins cant when they lie along some of these directions. The projected form leaves out the energy of that canting, which can exceed the whole anisotropy, and reverse its sign.", "The finest k-mesh has 3,840 points. The directions' energies are summed on it by tetrahedra, which have no smearing but converge more slowly with the k-mesh. The density, the spin and orbital moments and the elements' shares have a Gaussian smearing of 0.1 eV. The PAW data and the cutoff, of 561 eV, are the defaults of the DFT code.", "The remaining notes are on the crystal's structure and ground state.", "Another structure of this formula, one from Alexandria in space group I4/mmm, lies 55 meV per atom below the crystal."]}, "run_times": {"this_property": ["r²SCAN single point (7 atoms, 480 k-points, spin-polarised): 40 s on 4 vCPUs (Intel Xeon).", "NumPy and SciPy, dipolar sum over the spin density: 2 s on 4 vCPUs (Intel Xeon).", "r²SCAN single point with force-theorem magnetic anisotropy, continued from the converged state (7 atoms, 480 k-points, 3,840-point k-mesh for the non-self-consistent bands, spin-polarised): 7.7 min on 4 vCPUs (Intel Xeon).", "Together these used 34 vCPU-minutes."]}}